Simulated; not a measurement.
{"title": "A matched pair for the selective deposition of Ru: Ru(EtCp)₂, with SiMe₃(NMe₂) as the inhibitor, on Ru(0001) and on chlorinated HfO₂", "precursor": "Ru(EtCp)₂ [bis(ethylcyclopentadienyl)ruthenium]", "inhibitor": "SiMe₃(NMe₂) [(dimethylamino)trimethylsilane]", "co-reactant": "H₂ [hydrogen]", "series": ["Selective deposition: Ru(EtCp)₂ [bis(ethylcyclopentadienyl)ruthenium], after SiMe₃(NMe₂) [(dimethylamino)trimethylsilane], on two surfaces. The first is bare Ru(0001), and the second is each member in turn"], "method": "Plane-wave PAW DFT, on periodic slabs. Learned potentials quenched any glass and proposed the poses and paths, and r²SCAN+rVV10 refined the lowest, so it gives the structures, bond lengths and charges. The other functionals' energies are single points on those structures, with hybrids only where the slab has a gap. A lower pose or path may exist, and only a few sorts of first reaction were searched. On a layer those were up to three sorts at what is left of the surface, and one attack on the inhibitor.", "known_errors": "Such calculations failed our test of whether they predict a measured selectivity. A kinetic rule, which we fixed beforehand, turned their energies into a call of growth on one surface, on the other, or with no selectivity. It was right for 22 of 50 published cases (44%), where always saying “no selectivity” is right for 25. Of the 25 selective cases it got 6 and had 3 backwards, and it called 9 of the other 25 selective. Where all the functionals agreed it was right for 19 of 38. On 24 further cases it got 11, as does that same guess. This tests the slabs, the energies and that rule together, and says nothing of any one energy's accuracy. The simpler comparisons of rates that are given here weren't tested themselves, and neither they nor the methods' agreement should be read as a forecast of whether or where a film grows. Each surface is one small, ideal patch, which is taken to stay as it is. A rate is that of the most reactive site that was found, however scarce, so a face with few such sites can seem as reactive as one with many. Steps, grain boundaries, dirt, later reactions, the precursor's decomposition in the gas and the growth of nuclei are left out, so a ratio of first steps' rates isn't a film's selectivity. This method's transition states missed our check against measurements: r²SCAN+rVV10 put 18 of 19, mostly of small molecules on silicon and metals, lower against the gas than experiments do, and was off by 0.38 eV on average (76% of their mean size, or 3.7 decades in a rate at 250 °C), and rev-vdW-DF2 by 0.30 eV (59%). A second check judged r²SCAN+rVV10's mean errors by pass marks that we fixed beforehand. Its measurements are mostly of small molecules, and its desorptions mostly of weakly bound ones, near 200 K. The 55 free-energy barriers to desorption from metals were 22% off, mostly too high, which passes, but is no better than guessing one value for all (rev-vdW-DF2 was 30% off, mostly too low, and misses). Without Au and Ag r²SCAN+rVV10's error is 32%, which would miss. The 31 on bare oxides and graphite were 18% off, which passes (rev-vdW-DF2 was 29% off, and misses). The 20 prefactors of desorption were 1.5 decades off, mostly too high, which only just passes, but is no better than guessing one value for all. The 16 free-energy barriers to a first reaction on metals were 26% off, mostly too low, which misses (rev-vdW-DF2 was 26% off, mostly too low, and misses). The 14 free-energy barriers to a layer's decomposition on metals were 51% off, mostly too high, which misses, and is no better than guessing one value for all (rev-vdW-DF2 was 50% off, and misses). The worst was four times too high, in a perfect layer that left its fragments no free site, and 3 more layers gave no value. The 10 chances that a precursor reacts at a collision were 4.2 decades off, too high in 8, which misses, and is no better than guessing one value for all (rev-vdW-DF2 was 4.0 decades off, too high in 8, and misses). About half of those references are our estimates from the dose that saturates a face, whereas the calculation is for its best site. The 12 chances that H₂ or CH₄ reacts at a collision with a metal were 1.6 decades off, too high in 12, which passes (rev-vdW-DF2 was 1.0 decades off, too high in 10, and passes). The 43 full layers' densities were 27% off, which misses. On metals the outcome was right for 42 of 43 molecules that react on heating, and 18 of 27 that leave whole, which misses. Another 5 of its slowest cases hadn't ended. No rate was checked for a precursor of Mo, Ru or Hf, on a native oxide, or for any precursor on a layer.", "definitions": "Energies are electronic ones, in eV, with no zero-point term. A binding energy, a top and a reaction energy count from the surface and the molecule apart, and are negative where they lie lower. A reaction's top is its highest saddle, or what stands in for one, and its products may lie higher still. Its barrier is that top above the whole molecule's bound state, as it's given. No barrier was searched between that state and the gas or a path's start, so the desorption barrier is taken as the binding's size. A reaction's values are those of the site where its path was followed, and its product may lie lower at another. A table of the fastest reaction's rates takes each method's own fastest at each temperature. But on a layer each reaction's way in from the gas was followed too, and gives the top where it's the harder step. A layer's loss counts from the intact layer, with any co-reactant apart. It's that of one of the better-held molecules, so a weaker one may go sooner, and the last ones later. A method that has no value for it is given r²SCAN+rVV10's in the fates. Those and the uptakes are a freshly dosed layer's, before any co-reactant. A star marks what is bound to the surface, and ·H a molecule or ligand that has taken up a hydrogen.", "rates": {"about": "Rates are by transition-state theory, from each named method's energies on r²SCAN+rVV10's structures, with a value for each temperature. The spread is the range of the methods' logarithms. rev-vdW-DF2 and optB88-vdW are close kin, so their agreement shows little. Gases are ideal, with their translation, rigid rotation, symmetry number and spin. Calculated vibrations are r²SCAN+rVV10's harmonic ones, of the whole molecule and of the surface's light atoms that it engages. A small imaginary one counts as real, and any under 50 cm⁻¹ is raised to that. Estimated vibrations come from a rule of ours, which turns a gas's rigid motions into soft vibrations and is fitted to calculated ones, so their prefactors are only typical ones. On 919 calculated states, most of them outside that fit, it misses the free energy's thermal part by 12% on average (about 13-fold in a rate at 280 °C), and by far more with bulky ligands, so it's shifted to match a like calculated state where there is one. For a bulky precursor that is bonded or reacting on an insulator's layer, that shift instead comes from fits of ours to how tightly its structure is held, made on about 4,000 calculated states. With each face left out in turn, they miss those states' thermal part by 5% on average (about threefold in a rate at 250 °C). They're less sure in the most crowded states, and at a top that is no saddle. On a conductor's layer the same fits are used, and are less sure, since they were made on insulators. They're corrected there by half of their mean miss on the clean face, for that precursor or else for others. Every site is taken to cover 0.2 nm², to match the calculated one, to ignore its neighbours and to trap each molecule that strikes it while it's empty. Desorption follows from that by detailed balance. “At once” marks a constant over kT/h, about 10¹³ s⁻¹, where this theory fails and no spread is given. A reaction's rate is how fast an unreacted site is converted for good, if that were its only reaction. A product can fall back until its by-product leaves, or until a further step uses it up, which is assumed to take a second. Only the time that a site spends unreacted is counted, so a rate can exceed that step's. A layer's group that leaves as a molecule counts as lost only once it's in the gas. An H atom that splits off an arriving molecule on a metal is assumed not to return. The rate includes the wait for a molecule, so it can't exceed the collisions, and methods that all reach that limit may still differ on the barrier. Tunnelling, other conformers and a weakly bound molecule's free gliding are left out, so the spread isn't the whole error. These are single steps on an ideal face, and not rates of growth.", "celsius": [150, 250, 350], "pressures_Pa": {"precursor": 10, "inhibitor": 100, "co-reactant": 100}}, "surfaces": {"Ru(0001)": {"is": "bare Ru(0001)", "work_function_eV": {"r²SCAN+rVV10": 5.15}}, "chlorinated HfO₂": {"is": "chlorinated monoclinic HfO₂(-111), with 2.3 terminal Cl and 6.9 bridging Cl per nm²", "note": "Its Cl are crowded, as close as about 3 Å, so taking one off also releases strain.", "slab's_band_edges_from_the_vacuum_eV": {"r²SCAN+rVV10": {"highest_filled": -7.85, "lowest_empty": -4.2}, "HSE06-D3(BJ)": {"highest_filled": -8.45, "lowest_empty": -3.81}}}}, "precursor_on_the_clean_surfaces": {"Ru(0001)": {"cell": "1.01 nm², 64 atoms before the gas, 3×3 k-points and 510 eV", "doubts": ["Some of these results are doubtful; see the notes after them."], "whole_molecule": {"held_by": "3 bonds between its Ru and the face's Ru and 5 bonds between its C and the face's Ru", "shortest_distances_Å": {"its Ru to the face's Ru": 2.56, "its C to the face's Ru": 2.14}, "its_most_stretched_bond": "Ru–C, by 114%", "bader_charge_of_the_bound_molecule_e": -0.38, "binding_energy_eV": {"r²SCAN+rVV10": -3.15, "rev-vdW-DF2": -2.7, "optB88-vdW": -2.62, "spread": "0.53 eV (17%)"}, "vibrations": "calculated", "desorption": {"log10_prefactor_per_second_at_250_C": 18.1, "log10_rate_constant_per_second": {"r²SCAN+rVV10": [-20.3, -13.0, -8.0], "rev-vdW-DF2": [-15.0, -8.6, -4.3], "optB88-vdW": [-14.0, -7.9, -3.7], "spread": [6.3, 5.1, 4.3]}}}, "fastest_reaction_by_r²SCAN+rVV10_at_250_C": {"equation": "Ru(EtCp)₂ → C₁₄H₁₇Ru* + H*, by C–H scission", "doubts": ["Its top is the highest structure on the lowest way through all that DFT's search calculated, and may be no true saddle.", "Some of these results are doubtful; see the notes after them."], "sort": "scission of one of its C–H bonds", "lengths_at_its_top_Å": {"C–H, parting": 1.44}, "bader_charge_of_the_gas's_atoms_at_its_end_e": -0.59, "barrier_eV": {"r²SCAN+rVV10": 0.21, "rev-vdW-DF2": 0.18, "optB88-vdW": 0.22, "spread": "0.04 eV (19%)"}, "reaction_energy_eV": {"r²SCAN+rVV10": -3.94, "rev-vdW-DF2": -3.44, "optB88-vdW": -3.31, "spread": "0.63 eV (16%)"}, "vibrations": "calculated", "log10_prefactor_per_second_at_250_C": 13.0, "notes_on_the_results": {"doubts": ["An approximate top stands in for its transition state, so its rate is rough.", "On its path the molecule comes near its periodic image, so the values include that contact."]}}, "log10_rate_of_the_fastest_reaction_per_site_per_second": {"r²SCAN+rVV10": [4.2, 4.1, 4.1], "rev-vdW-DF2": [4.2, 4.1, 4.1], "optB88-vdW": [4.2, 4.1, 4.1], "spread": [0.0, 0.0, 0.0]}, "other_reactions": [{"equation": "Ru(EtCp)₂ → Ru(EtCp)* + EtCp*", "no_result": "DFT followed it, but its top, its product or its rate was unsound, so its values are left out. As calculated it wasn't clearly faster than those that are given, though it might be."}], "notes_on_the_results": {"doubts": ["The bound molecule comes within 2.3 Å of its periodic image, so its energy includes that contact.", "The bound molecule has a bond far longer than in the gas (Ru–C, by 114%), so it's only loosely called whole. Its binding, and the barriers that count from it, are those of a molecule that has already opened or partly come apart."]}}, "chlorinated HfO₂": {"cell": "1.31 nm², 120 atoms before the gas, 1×1 k-points and 540 eV", "whole_molecule": {"held_by": "no bond or hydrogen bond, going by distances", "shortest_distances_Å": {"its C to the face's Cl": 3.13}, "bader_charge_of_the_bound_molecule_e": 0.01, "binding_energy_eV": {"r²SCAN+rVV10": -0.72, "rev-vdW-DF2": -0.63, "optB88-vdW": -0.88, "HSE06-D3(BJ)": -0.86, "spread": "0.25 eV (35%)"}, "vibrations": "calculated", "desorption": {"log10_prefactor_per_second_at_250_C": 17.4, "log10_rate_constant_per_second": {"r²SCAN+rVV10": [10.2, 11.6, 12.5], "rev-vdW-DF2": [11.2, 12.4, "at once"], "optB88-vdW": [8.3, 10.1, 11.2], "HSE06-D3(BJ)": [8.5, 10.2, 11.4], "spread": [2.9, 2.3, null]}}}, "reactions": "None was found, of the sorts that are searched."}}, "inhibitor_on_the_clean_surfaces": {"Ru(0001)": {"cell": "1.01 nm², 64 atoms before the gas, 3×3 k-points and 510 eV", "whole_molecule": {"held_by": "1 bond between its N and the face's Ru", "shortest_distances_Å": {"its N to the face's Ru": 2.35}, "its_most_stretched_bond": "Si–N, by 5%", "bader_charge_of_the_bound_molecule_e": 0.03, "binding_energy_eV": {"r²SCAN+rVV10": -1.45, "rev-vdW-DF2": -1.1, "optB88-vdW": -1.15, "spread": "0.35 eV (24%)"}, "vibrations": "calculated", "desorption": {"log10_prefactor_per_second_at_250_C": 18.7, "log10_rate_constant_per_second": {"r²SCAN+rVV10": [1.7, 5.0, 7.2], "rev-vdW-DF2": [5.9, 8.4, 10.0], "optB88-vdW": [5.3, 7.9, 9.6], "spread": [4.2, 3.4, 2.8]}}}, "fastest_reaction_by_r²SCAN+rVV10_at_250_C": {"equation": "SiMe₃(NMe₂) → C₅H₁₄NSi* + H*, by C–H scission", "doubts": ["Some of these results are doubtful; see the notes after them."], "sort": "scission of one of its C–H bonds", "lengths_at_its_top_Å": {"C–H, parting": 1.45}, "bader_charge_of_the_gas's_atoms_at_its_end_e": -0.6, "barrier_eV": {"r²SCAN+rVV10": 0.3, "rev-vdW-DF2": 0.34, "optB88-vdW": 0.47, "spread": "0.17 eV (57%)"}, "top_eV": {"r²SCAN+rVV10": -1.16, "rev-vdW-DF2": -0.77, "optB88-vdW": -0.69, "spread": "0.47 eV (41%)"}, "reaction_energy_eV": {"r²SCAN+rVV10": -2.25, "rev-vdW-DF2": -1.81, "optB88-vdW": -1.68, "spread": "0.57 eV (25%)"}, "vibrations": "calculated", "log10_prefactor_per_second_at_250_C": 12.0, "notes_on_the_results": {"doubts": ["Its reaction energy is that of a lower form of the product, to which no way was calculated."]}}, "log10_rate_of_the_fastest_reaction_per_site_per_second": {"r²SCAN+rVV10": [5.4, 5.3, 5.3], "rev-vdW-DF2": [5.4, 5.3, 5.1], "optB88-vdW": [5.4, 5.2, 4.7], "spread": [0.0, 0.1, 0.6]}, "other_reactions": [{"equation": "SiMe₃(NMe₂) → SiMe₃* + NMe₂*", "doubts": ["Some of these results are doubtful; see the notes after them."], "r²SCAN+rVV10": {"reaction_energy_eV": -2.14}, "notes_on_the_results": {"doubts": ["No path was found.", "On its path the molecule comes near its periodic image, so the values include that contact.", "Its reaction energy is that of a lower form of the product, to which no way was calculated."]}}]}, "chlorinated HfO₂": {"cell": "1.31 nm², 120 atoms before the gas, 1×1 k-points and 540 eV", "whole_molecule": {"held_by": "no bond or hydrogen bond, going by distances", "shortest_distances_Å": {"its H to the face's Cl": 2.81}, "bader_charge_of_the_bound_molecule_e": 0.01, "binding_energy_eV": {"r²SCAN+rVV10": -0.51, "rev-vdW-DF2": -0.46, "optB88-vdW": -0.66, "HSE06-D3(BJ)": -0.63, "spread": "0.20 eV (39%)"}, "vibrations": "calculated", "desorption": {"log10_rate_constant_per_second": {"r²SCAN+rVV10": [12.5, "at once", "at once"], "rev-vdW-DF2": ["at once", "at once", "at once"], "optB88-vdW": [10.7, 12.0, 12.8], "HSE06-D3(BJ)": [11.0, 12.2, 13.0]}}}, "fastest_reaction_by_r²SCAN+rVV10_at_250_C": {"equation": "Cl* + SiMe₃(NMe₂) → NMe₂* + SiMe₃Cl", "sort": "a swap of its NMe₂ for the face's Cl", "lengths_at_its_top_Å": {"Si–N, parting": 2.43, "Si–Cl, forming": 2.29, "N–Hf, forming": 2.29}, "barrier_eV": {"r²SCAN+rVV10": 3.0, "rev-vdW-DF2": 2.77, "optB88-vdW": 2.73, "HSE06-D3(BJ)": 3.1, "spread": "0.37 eV (12%)"}, "top_eV": {"r²SCAN+rVV10": 2.49, "rev-vdW-DF2": 2.31, "optB88-vdW": 2.08, "HSE06-D3(BJ)": 2.46, "spread": "0.41 eV (16%)"}, "reaction_energy_with_the_by_product_in_the_gas_eV": {"r²SCAN+rVV10": 0.55, "rev-vdW-DF2": 0.52, "optB88-vdW": 0.48, "HSE06-D3(BJ)": 0.57, "spread": "0.09 eV (16%)"}, "desorption_barrier_of_the_by_product_eV": {"r²SCAN+rVV10": 0.38, "rev-vdW-DF2": 0.35, "optB88-vdW": 0.5, "HSE06-D3(BJ)": 0.5, "spread": "0.15 eV (39%)"}, "vibrations": "calculated", "log10_prefactor_per_second_at_250_C": 9.8}, "log10_rate_of_the_fastest_reaction_per_site_per_second": {"r²SCAN+rVV10": [-33.5, -27.6, -23.5], "rev-vdW-DF2": [-31.3, -25.8, -22.0], "optB88-vdW": [-28.5, -23.6, -20.2], "HSE06-D3(BJ)": [-33.2, -27.3, -23.3], "spread": [5.0, 4.0, 3.3]}}}, "inhibitor_layers": {"Ru(0001)": {"form": "a layer of SiC₅H₁₄N from SiMe₃(NMe₂), held by C–Ru and N–Ru bonds (SiMe₃(NMe₂) → SiC₅H₁₄N* + ½ H₂)", "molecules_in_the_cell": 3, "molecules_per_nm2": 1.9, "height_Å": 5.4, "bonds_to_the_face": {"C–Ru": {"for_each_molecule": 3.0, "mean_Å": 2.33}, "N–Ru": {"for_each_molecule": 1.0, "mean_Å": 2.34}}, "share_of_the_face_hidden_from_above": 0.8, "widest_opening_from_above_Å": 1.8, "widest_opening_with_one_missing_Å": 7.6, "energy_of_adding_the_first_eV": {"r²SCAN+rVV10": -1.65, "rev-vdW-DF2": -1.35, "optB88-vdW": -1.29, "spread": "0.36 eV (22%)"}, "loss_by_heat": {"equation": "C₅H₁₄NSi* → CH₂* + C₄H₁₂NSi*", "doubts": ["Only the scission of one of each molecule's Si–C bonds was searched. Its other bonds may part far sooner.", "Some of these results are doubtful; see the notes after them."], "top_eV": {"r²SCAN+rVV10": 0.25, "rev-vdW-DF2": 0.23, "optB88-vdW": 0.3, "spread": "0.07 eV (28%)"}, "reaction_energy_eV": {"r²SCAN+rVV10": -0.73, "rev-vdW-DF2": -0.68, "optB88-vdW": -0.59, "spread": "0.14 eV (19%)"}, "vibrations": "calculated and estimated", "log10_rate_of_crossing_its_top_per_molecule_per_second": {"r²SCAN+rVV10": [10.1, 10.6, 11.0], "rev-vdW-DF2": [10.3, 10.8, 11.1], "optB88-vdW": [9.4, 10.1, 10.5], "spread": [0.9, 0.7, 0.6]}, "notes_on_the_results": {"doubts": ["By r²SCAN+rVV10 at 250 °C its product mostly falls back, so its rate of crossing is an upper limit on its decomposing by this path.", "Another proposed path, which might be lower, came to nothing in DFT.", "In C₅H₁₄NSi* → CH₂* + C₄H₁₂NSi* nothing was followed to the gas. Its products were reached by no joined path, and may still lie far above their lowest places. So the molecule may decompose nearly as fast as it crosses that top.", "Its reaction energy is that of a lower form of the product, to which no way was calculated."]}}, "loss_by_H₂": {"equation": "C₅H₁₄NSi* + H₂ → SiMe₃(NMe₂) + H*", "doubts": ["Some of these results are doubtful; see the notes after them."], "top_eV": {"r²SCAN+rVV10": -0.13, "rev-vdW-DF2": 0.01, "optB88-vdW": 0.06, "spread": "0.19 eV (146%)"}, "reaction_energy_with_the_by_product_in_the_gas_eV": {"r²SCAN+rVV10": 0.61, "rev-vdW-DF2": 0.45, "optB88-vdW": 0.54, "spread": "0.16 eV (26%)"}, "vibrations": "calculated", "log10_rate_per_molecule_per_second": {"r²SCAN+rVV10": [-1.6, 2.5, 4.5], "rev-vdW-DF2": [1.6, 3.6, 3.9], "optB88-vdW": [2.0, 3.4, 3.5], "spread": [3.6, 1.1, 1.0]}, "notes_on_the_results": {"doubts": ["Its path passes through a minimum at -1.14 eV in r²SCAN+rVV10, and its rate includes the wait there, with another state's vibrations standing in for that minimum's.", "This is of H₂'s binding. The face has rearranged under the bound molecule, in that 2 of its Ru–C and 1 of its Ru–H bonds parted. The binding includes that, and no barrier to it was searched for.", "This is of H₂'s binding. The bound molecule has a bond far longer than in the gas (H–H, by 31%), so it's only loosely called whole.", "The layer is crowded, in that its weakest molecule gains 0.4 eV less than a lone one in r²SCAN+rVV10. Any one molecule's loss can relieve that, so a fast loss may only thin the layer."]}}}, "chlorinated HfO₂": {"no_layer": "No layer was built, since by r²SCAN+rVV10 the whole molecule leaves within a second even at 100 °C, and no reaction that was found would leave a lasting product within an hour at 1 kPa and up to 400 °C."}}, "precursor_on_a_full_layer": {"Ru(0001)": {"note": "These take the layer as given, though r²SCAN+rVV10 doesn't show it to stay at 150 or 250 or 350 °C.", "cell": "1.57 nm², with 163 atoms in the slab and its layer, 2×2 k-points and a cutoff of 510 eV", "not_searched": ["The clean face's reaction Ru(EtCp)₂ → Ru(EtCp)* + EtCp* wasn't searched here."], "whole_molecule": {"held_by": "no bond or hydrogen bond, going by distances", "shortest_distances_Å": {"its H to an inhibitor's H": 2.06}, "height_of_its_Ru_above_the_undisturbed_layer's_highest_heavy_atom_Å": 2.9, "bader_charge_of_the_bound_molecule_e": -0.01, "binding_energy_eV": {"r²SCAN+rVV10": -0.63, "rev-vdW-DF2": -0.56, "optB88-vdW": -0.82, "spread": "0.26 eV (41%)"}, "vibrations": "estimated", "desorption": {"log10_rate_constant_per_second": {"r²SCAN+rVV10": [12.0, "at once", "at once"], "rev-vdW-DF2": [12.8, "at once", "at once"], "optB88-vdW": [9.8, 11.4, 12.5], "spread": [3.0, null, null]}}}, "fastest_reaction_by_r²SCAN+rVV10_at_250_C": {"equation": "Ru(EtCp)₂ → C₁₄H₁₇Ru* + H*, by C–H scission", "doubts": ["Some of these results are doubtful; see the notes after them."], "sort": "scission of one of its C–H bonds", "lengths_at_its_top_Å": {"C–H, parting": 1.51}, "barrier_eV": {"r²SCAN+rVV10": 0.75, "rev-vdW-DF2": 0.95, "optB88-vdW": 0.91, "spread": "0.20 eV (27%)"}, "reaction_energy_eV": {"r²SCAN+rVV10": -0.47, "rev-vdW-DF2": -0.14, "optB88-vdW": -0.47, "spread": "0.33 eV (70%)"}, "vibrations": "estimated", "log10_prefactor_per_second_at_250_C": 12.6, "notes_on_the_results": {"doubts": ["By r²SCAN+rVV10 at 250 °C its H could return within a second, so its rate holds only if that H is carried off.", "The search moved inhibitors by up to 2.6 Å across the face, and the energies include that. No barrier to those moves was calculated, so the layer may block more than this shows."]}}, "log10_rate_of_the_fastest_reaction_per_site_per_second": {"r²SCAN+rVV10": [-1.5, -1.6, -1.6], "rev-vdW-DF2": [-4.8, -4.3, -3.8], "optB88-vdW": [-1.3, -1.4, -1.4], "spread": [3.5, 2.9, 2.4]}}}, "precursor_on_a_layer_with_one_molecule_missing": {"Ru(0001)": {"note": "These take the layer as given, though r²SCAN+rVV10 doesn't show it to stay at 150 or 250 or 350 °C.", "cell": "1.57 nm², with 142 atoms in the slab and its layer, 2×2 k-points and a cutoff of 510 eV", "not_searched": ["No further reaction was searched, since in the learned potential the precursor reacts freely with the face itself."], "whole_molecule": {"held_by": "bonding of its Ru to the face's Ru, bonding of its H to the face's Ru and bonding of its C to the face's Ru", "shortest_distances_Å": {"its H to the face's Ru": 1.79, "its Ru to the face's Ru": 2.47}, "height_of_its_Ru_above_the_undisturbed_layer's_highest_heavy_atom_Å": -2.6, "bader_charge_of_the_bound_molecule_e": -0.33, "binding_energy_eV": {"r²SCAN+rVV10": -0.91, "rev-vdW-DF2": -0.58, "optB88-vdW": -0.83, "spread": "0.33 eV (36%)"}, "vibrations": "estimated", "desorption": {"log10_prefactor_per_second_at_250_C": 18.0, "log10_rate_constant_per_second": {"r²SCAN+rVV10": [6.7, 8.9, 10.3], "rev-vdW-DF2": [10.6, 12.0, 13.0], "optB88-vdW": [7.6, 9.6, 10.9], "spread": [3.9, 3.1, 2.7]}}}, "fastest_reaction_by_r²SCAN+rVV10_at_250_C": {"equation": "Ru(EtCp)₂ → C₁₄H₁₇Ru* + H*, by C–H scission", "doubts": ["Some of these results are doubtful; see the notes after them."], "sort": "scission of one of its C–H bonds", "lengths_at_its_top_Å": {"C–H, parting": 1.4}, "barrier_eV": "Its top lies below the bound state that is given.", "top_eV": {"r²SCAN+rVV10": -1.06, "rev-vdW-DF2": -0.71, "optB88-vdW": -0.91, "spread": "0.35 eV (33%)"}, "reaction_energy_eV": {"r²SCAN+rVV10": -1.36, "rev-vdW-DF2": -0.99, "optB88-vdW": -1.31, "spread": "0.37 eV (27%)"}, "vibrations": "estimated", "notes_on_the_results": {"doubts": ["By r²SCAN+rVV10 at 250 °C its H could return within a second, so its rate holds only if that H is carried off.", "Its saddle wasn't followed down to the reactants and the products."]}}, "log10_rate_of_the_fastest_reaction_per_site_per_second": {"r²SCAN+rVV10": [4.2, 4.1, 4.1], "rev-vdW-DF2": [4.2, 4.1, 4.1], "optB88-vdW": [4.2, 4.1, 4.1], "spread": [0.0, 0.0, 0.0]}}}, "comparison": {"about": "These are calculated steps on ideal slabs, and no forecast of whether or where a film grows, even where the methods agree. A rule that we built on such steps called 22 of 50 published cases of selective deposition rightly (44%), where always saying “no selectivity” gets 25. What follows comes from the same states as the rates above. The precursor's uptake is how often an empty site gains it for at least a second. Where the bound molecule stays that long, every collision is assumed to count, less any that a calculated saddle before that state turns back. Otherwise it's the collisions times the chance of its likeliest reaction that leaves its central atom there. It has a range where a product can fall back or carry that atom off, or where the whole molecule, if it ignored its neighbours, would fill most sites but leaves within a second, as the further step that uses that state up takes a second or no time. Where r²SCAN+rVV10 has a by-product leave within that second, its calculated exit is the further step, and gives no range. By our own criterion the inhibitor stays where a lone molecule takes the layer's form within 100 s at 100 Pa, and then can't return to the gas within a second. A form that loses an H to a metal, or an acidic one to a bare metallic nitride's N or a metal's adsorbed O (whose hop to the metal is assumed), stays instead unless it's over 0.2 eV uphill in free energy, with that H adsorbed or gone as H₂ at 0.1 Pa, and always where we lack the H's energy. The layer is then taken to be complete, unless heat removes one of its molecules, or takes one over the top of a scission on a metal (other than a β hydrogen's), within a second, which may only thin it, and the precursor then has no rate. Nor has it where a form that wouldn't last crosses such a top, or loses one of two fragments other than H, sooner than it returns to the gas. Otherwise, where no form stays the surface is taken to be clean, though a few molecules may still break there, and where only another form does, whose layer wasn't calculated, the precursor has no rate. A layer is full by our own cut-off on what a further molecule gains, and a missing molecule's site is as it was before the inhibitor came. Further bonds, cross-links and reactions of a molecule's leftover ligands are left out, and only a few sorts of loss were searched. A form that has given off a by-product is assumed not to return, though on a hydroxylated oxide it might, by taking a neighbouring OH's proton.", "the_inhibitor's_fate": {"Ru(0001)": {"note": "These leave out a possible way of decomposing, which wasn't searched.", "r²SCAN+rVV10": ["thins or decomposes", "thins or decomposes", "thins or decomposes"], "rev-vdW-DF2": ["thins or decomposes", "thins or decomposes", "thins or decomposes"], "optB88-vdW": ["thins or decomposes", "thins or decomposes", "thins or decomposes"]}, "chlorinated HfO₂": {"r²SCAN+rVV10": ["reacts too slowly to stay", "reacts too slowly to stay", "reacts too slowly to stay"], "rev-vdW-DF2": ["reacts too slowly to stay", "reacts too slowly to stay", "reacts too slowly to stay"], "optB88-vdW": ["reacts too slowly to stay", "reacts too slowly to stay", "reacts too slowly to stay"], "HSE06-D3(BJ)": ["reacts too slowly to stay", "reacts too slowly to stay", "reacts too slowly to stay"]}}, "at_250_C": {"the inhibitor": "By r²SCAN+rVV10, on Ru(0001) the inhibitor thins or decomposes, and on chlorinated HfO₂ it reacts too slowly to stay. On Ru(0001) heat breaks up a better-held molecule of the layer in very roughly 10^-11 s (C₅H₁₄NSi* → CH₂* + C₄H₁₂NSi*, -0.7 eV), though its fragments may rejoin. What that leaves can differ from the calculated gap. On Ru(0001) H₂ removes a better-held molecule of the layer in about 10^-3 s (C₅H₁₄NSi* + H₂ → SiMe₃(NMe₂) + H*, +0.6 eV), which may only thin it, as it's crowded. What that leaves can differ from the calculated gap.", "without the inhibitor": "By r²SCAN+rVV10, on Ru(0001) the precursor binds by 3.2 eV and stays, and is assumed to be taken up at every collision, which is an upper limit, as any barrier on its way in is left out. On Ru(0001) its bound state already has a bond far longer than in the gas, and so is partly reacted. On chlorinated HfO₂ the precursor soon desorbs, and has no reaction, as far as our few DFT runs show, that leaves its central atom there."}}, "run_times": {"about": "Measured hours of all the calculations that this pair draws on, most of which other records share. A card is a GPU.", "programs": ["dft", "dft", "PET-MAD-S 1.6.0", "simple-dftd3 1.7"], "r²SCAN+rVV10": {"core_hours": 2024.83, "card_hours": 0.26}, "rev-vdW-DF2": {"core_hours": 172.06}, "optB88-vdW": {"core_hours": 165.01}, "HSE06-D3(BJ)": {"core_hours": 30.96, "card_hours": 0.01}, "searches, and other runs": {"core_hours": 447.03, "card_hours": 0.12}}}